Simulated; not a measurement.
{"formula": "BiCuSF2", "space_group": "Cmcm", "property": "refractive index and optical absorption", "method": {"name": "r²SCAN by independent particles, moved to HSE06's gap, without excitons, local fields, phonons or spin–orbit coupling", "program": "dft", "known_error": "In our tests on 54 crystals with direct gaps over 1.2 eV, it missed the refractive index measured below the gap by 3% on average, while Abbe numbers were about a quarter too high, and absorption near the edge was often only half the measured."}, "notes": ["If p, d or f levels of Bi form a band edge, spin–orbit coupling mixes them, which can brighten a weak or forbidden transition, though not one that parity forbids, and can shrink the spread between polarisations.", "The onsets share the error of HSE06's gap. In our tests on 56 compounds of Tl, Pb or Bi, HSE06 without spin–orbit coupling missed the measured gap by 0.5 eV on average, and was usually too wide.", "Coordinates of k are in the reciprocal axes of the conventional cell.", "The remaining notes are on the crystal's structure and ground state.", "r²SCAN puts Cu's and Ag's filled d levels too high, so such a compound's gap is typically 1 to 2 eV too narrow, and can close.", "With spin–orbit coupling a gap in r²SCAN is usually too narrow, so it needn't be nearer the real one than the gap without."], "caution": "Some of these results are doubtful; see the notes after them.", "values": {"refractive_index_at_long_wavelengths": 2.29, "electronic_permittivity": 5.24, "refractive_index_at_589_nm": 2.43, "refractive_index_at_589_nm_by_polarisation": {"along a": 2.43, "along b": 2.59, "along c": 2.24}, "birefringence_at_long_wavelengths": 0.253, "birefringence_at_589_nm": 0.349, "abbe_number": 11, "onset_of_direct_absorption_at_1_per_μm_eV": 3.11, "onset_above_band_gap_eV": 0.28, "onset_of_direct_absorption_at_10_per_μm_eV": 3.6, "direct_absorption_at_589_nm_per_μm": 0, "efficiency_of_an_ideal_solar_cell_0.5_μm_thick_by_direct_absorption_percent": 3.0}, "structure": {"cell": {"a": 3.864, "b": 12.629, "c": 7.251}, "sites": [["Bi", "4c", 0, 0.2607, 0.25], ["Cu", "4a", 0, 0, 0], ["S", "4c", 0, 0.913, 0.25], ["F", "8f", 0, 0.3142, 0.5604]], "relaxed_in": "r²SCAN", "starting_structure": "a calculated one from the Open Quantum Materials Database"}, "ground_state": {"method": "r²SCAN", "program": "dft", "energy_above_hull_meV_per_atom": 72, "magnetic_order": "none"}, "notes_on_the_results": {"notes": ["Every transition is moved up by 0.98 eV, which makes the least direct gap 3.06 eV, as in HSE06. The band gap in HSE06 is 2.82 eV, and without phonons nothing is absorbed between the two.", "The transition across r²SCAN's least direct gap, at the zone-boundary point k = (0, 1, 0), is weak: its Kane energy 2|p|²/m is 0.98 eV, as a mean over polarisations (2.9 along a, 0.00 along b and 0.00 along c). The first transition at that point whose mean Kane energy is 1 eV or more lies 0.22 eV higher.", "Some polarisation reaches 1 per μm at 3.06 eV, and at 3.33 eV all of them do, a spread of 0.27 eV. By axis, it is first reached at 3.06 eV along a, 3.26 eV along b and 3.33 eV along c.", "Up to 10 eV, the mean ε₂, smoothed by 0.1 eV, has 5 peaks, of which the lowest in energy and the most prominent are 6.0 at 4.1 eV, 5.3 at 6.4 eV, 7.2 at 7.3 eV and 4.9 at 9.6 eV.", "Sunlight (AM1.5G) offers 2.9 mA/cm² above the band gap of 2.82 eV, of which a film 500 nm thick on a mirror, with no reflection at its front, absorbs 1.3 by direct transitions. With only the radiative loss of a perfect absorber with that gap, a film's efficiency would be 3.0%.", "Spin–orbit coupling, which is left out, narrows the least direct gap by 0.40 eV, and may move the onsets by as much. The Abbe number would be lower, with the edge so near to blue light. A solar cell's efficiency could be far from this one."]}, "run_times": {"this_property": ["HSE06 single point with band energies (10 atoms, 48 k-points, bands at 1 k-point): 13 s on 16 vCPUs (AMD EPYC).", "r²SCAN single point with independent-particle optics (10 atoms, 96 k-points, 90 bands, k·p interpolation between the k-points): 36 s on 4 vCPUs (AMD EPYC).", "r²SCAN single point with independent-particle optics (10 atoms, 96 k-points, 1 k-point for the optics, 16 empty bands): 7 s on 4 vCPUs (AMD EPYC).", "Together these used 6.3 vCPU-minutes."]}}